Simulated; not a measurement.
{"formula": "CuAuZn4", "space_group": "C2/m", "property": "Mössbauer parameters", "of": {"nucleus": "197Au"}, "method": {"name": "r²SCAN", "program": "dft", "known_error": "Those of linear gold(I) were 11 to 38% too small, and those of square-planar gold(III) up to 1.9 mm/s off, most of all where the measured one is near zero."}, "notes": ["Spin–orbit coupling is left out, which can move the gradients at and beside Au. In our tests it moved some heavy elements' by next to nothing, and Bi's in Bi₂Se₃ by over half.", "The line was fitted to shifts from −1.47 to +2.45 mm/s, so one outside that range may be further off."], "values": {"sites": {"Au": {"isomer_shift_mm_per_s": null, "quadrupole_splitting_mm_per_s": -0.35, "Vzz_1e21_V_per_m2": -3.05, "asymmetry": 0.67, "Vzz_axis": "towards a neighbouring Cu"}}}, "structure": {"cell": {"a": 4.635, "b": 8.229, "c": 4.614, "beta": 106.76}, "sites": [["Cu", "2a", 0, 0, 0], ["Au", "2d", 0, 0.5, 0.5], ["Zn", "4g", 0, 0.3285, 0], ["Zn", "4h", 0, 0.1632, 0.5]], "relaxed_in": "r²SCAN", "starting_structure": "a calculated one from the Alexandria database"}, "ground_state": {"method": "r²SCAN", "program": "dft", "energy_above_hull_meV_per_atom": 52, "magnetic_order": "none"}, "notes_on_the_results": {"notes": ["The parameters are for atoms at rest. Velocities are for the γ ray of 77.3 keV. The splitting has the sign of eQVzz, for the ground level's tabulated quadrupole moment Q of +547 mb (Stone, IAEA, INDC(NDS)-0833, 2021).", "At Au the isomer shift comes out as +2.48 mm/s.", "At Au, a coarser mesh of k-points changes the quadrupole splitting by 0.03 mm/s.", "By Löwdin's projections in the DFT code, Au's d orbitals hold 9.76 electrons, and dxy + dx²−y² − (dxz + dyz)/2 − dz² is −0.01, with z along the axis of Vzz. These counts move charge from anions to cations, so they compare only between sites with like neighbours, and to about 0.03 electron. A positive imbalance makes Vzz more positive, but uneven p orbitals, which aren't counted, often outweigh it.", "The isomer shift is against a source in Pt, from the density at the nucleus by a straight line that is fitted to the measured shifts of 12 sites. It misses those by nearly a fifth of their range, so the shift isn't given as a value."]}, "run_times": {"this_property": ["r²SCAN single point with electric field gradients (6 atoms, 4,500 k-points): 87 s on 4 vCPUs (Intel Xeon).", "r²SCAN single point with electric field gradients on a coarser k-mesh as a check (6 atoms, 2,304 k-points): 72 s on 4 vCPUs (Intel Xeon).", "r²SCAN single point (6 atoms, 972 k-points): 30 s on 4 vCPUs (AMD EPYC).", "Together these used 13 vCPU-minutes."]}}